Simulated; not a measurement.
{"formula": "MoO2", "space_group": "P2_1/c", "property": "relaxed structure and ground state", "method": {"name": "LDA", "program": "dft", "in_general": "The crystal is relaxed with density functional theory in a plane-wave PAW code, using LDA, the local density approximation, with spin. DFT starts from a learned potential's guess (PET-MAD or PET-OMat) where that lies near the starting structure, and from the starting structure too where the guess goes far. A few collinear magnetic orders are tried wherever a moment survives, and the relaxation keeps the starting symmetry unless such an order lowers it. All this is at 0 K, for perfectly ordered crystals, without zero-point energy, spin–orbit coupling, a Hubbard U or long-range dispersion forces.", "caveats": ["Its PAW files were made for PBE, and in tests two programs' LDA formation energies typically differed by 0.01 eV per atom, and by 0.02 in oxides."]}, "values": {"volume_Å3_per_atom": 10.62, "density_g_per_cm3": 6.67, "formation_energy_eV_per_atom": -2.321, "band_gap_eV": 0.0, "magnetic_order": "none"}, "structure": {"cell": {"a": 5.491, "b": 4.82, "c": 5.578, "beta": 120.29}, "sites": [["Mo", "4e", 0.2318, 0.0067, 0.2165], ["O", "4e", 0.1115, 0.7185, 0.3785], ["O", "4e", 0.3914, 0.198, 0.593]], "relaxed_in": "LDA", "starting_structure": "a calculated one from the Materials Project", "before_relaxation": {"space_group": "P2_1/c", "cell": {"a": 5.541, "b": 4.869, "c": 5.641, "beta": 120.18}, "sites": [["Mo", "4e", 0.2299, 0.0078, 0.2132], ["O", "4e", 0.1118, 0.719, 0.3777], ["O", "4e", 0.3906, 0.1979, 0.5917]]}}, "notes_on_the_results": {"notes": ["Relaxed MoO₂: space group P2_1/c, 12 atoms in the primitive cell, 10.62 Å³ per atom, 6.67 g/cm³", "Neighbours: Mo has 6 O at 1.95 to 2.04 Å and 1 Mo at 2.47 Å [MoO₆ octahedron, angles 83 to 102°]. O1 has 3 Mo (1 at 1.95, 1 at 1.97 and 1 at 1.98 Å). O2 has 3 Mo (1 at 1.97 and 2 at 2.04 Å).", "Formation energy: −2.321 eV per atom, from bcc Mo (space group Im-3m) and O₂ molecules.", "Magnetism: no moments. No lower state came from starting with parallel or opposed spins.", "Band gap (LDA): none, so it is a metal. Its electrons could fill whole bands, but these overlap the next by at least 1.16 eV. The density of states at the Fermi level, averaged over about 0.1 eV, is 0.17 per eV per atom."]}, "run_times": {"this_calculation": ["LDA single point, 9 runs: from 5 s (12 atoms, 126 k-points, light settings) to 22 s (12 atoms, 126 k-points, spin-polarised, light settings) on 4 vCPUs, summing to 89 s.", "LDA single point, 2 runs: 6 s (24 atoms, 72 k-points, spin-polarised, light settings) and 6 s (12 atoms, 700 k-points) on 16 vCPUs (AMD EPYC).", "LDA relaxation (12 atoms, 300 k-points, 7 steps): 20 s on 16 vCPUs (AMD EPYC).", "LDA single point with band energies (12 atoms, 336 k-points, bands at 482 k-points): 7 s on 16 vCPUs (AMD EPYC).", "Together these used 16 vCPU-minutes."]}}